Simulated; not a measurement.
{"formula": "Tl2SiF6", "space_group": "Fm-3m", "property": "lattice thermal conductivity", "of": {"temperature_K": 300}, "method": {"name": "the phonons' Boltzmann equation with three-phonon, four-phonon and isotope scattering, and wave-like tunnelling between branches, on forces from r²SCAN", "program": "The DFT code, phono3py 4.13 and FourPhonon 1.3, with our own scripts for the force constants", "known_error": "In our tests near 300 K, some in PBEsol, crystals that were too anharmonic for this method or had imaginary modes came out at 0.3 to 4 times the measured value."}, "notes": ["The crystal is taken as perfectly ordered, and any mixing of its elements on one kind of site, as in a solid solution, would usually lower the conductivity, and greatly if their masses differ widely.", "Wavevectors q are in the reciprocal axes of the conventional cell.", "The vibrations are calculated without spin–orbit coupling, which can shift them with such heavy atoms.", "The remaining notes are on the crystal's structure and ground state.", "Without spin–orbit coupling, the gap in r²SCAN of a halide of Tl or Pb is typically about 10% too narrow.", "With spin–orbit coupling a gap in r²SCAN is usually too narrow, so it needn't be nearer the real one than the gap without."], "caution": "Some of these results are doubtful; see the notes after them.", "values": {"conductivity_W_per_m_K": null}, "structure": {"cell": {"a": 8.442}, "sites": [["Tl", "8c", 0.25, 0.25, 0.25], ["Si", "4a", 0, 0, 0], ["F", "24e", 0.2013, 0, 0]], "relaxed_in": "r²SCAN", "starting_structure": "a calculated one from the Materials Project"}, "ground_state": {"method": "r²SCAN", "program": "dft", "energy_above_hull_meV_per_atom": 0, "magnetic_order": "none"}, "notes_on_the_results": {"notes": ["The conductivity isn't settled, since at 300 K the calculated widths of its phonons are on average 26.3% of their frequencies, counting none as over 100%, and we trust this perturbation theory only up to 8%. Without four-phonon scattering, whose calculated rates are unsure once they are so high, the mean width would be 5.6%. The fitted force constants give no imaginary phonon.", "The solution itself came to 0.71 W/(m K), as a mean over directions. That and the figures below may be far off, and count as no values. In our tests, crystals that were too anharmonic mostly came out at 0.4 to 0.9 times their measured conductivities, but CuI at 4 times. The force constants were fitted to the forces in 56 randomly displaced supercells, with Born charges found by perturbation theory with r²SCAN.", "The heat capacity is 2.01 MJ/(m³ K). In displacements as large as classical thermal motion's, the cubic forces are 15% of the harmonic ones. The strongest bonds set that figure, which says little of a loosely held atom. Over all the modes, most of which carry little heat, the phonons' widths are on average 26.3% of their frequencies, and would be 5.6% without four-phonon scattering. Four-phonon collisions make 32% of the scattering of those that carry the heat.", "Half of the heat is carried by phonons below 23 cm⁻¹, and nine tenths below 95, in a spectrum that reaches 760 and whose widest gap runs from 482 to 637. Half is carried by free paths of over 7.1 nm, in modes that hold 1.1% of the heat capacity. Half is carried by phonons that are faster than 1.0 km/s, and half by those that live longer than 5.3 ps. These medians follow whichever modes still carry the heat, so more scattering can raise them.", "By frequency, in steps of 50 cm⁻¹ from zero, the shares of the heat are 82, 8, 2, 0, 0, 0, 0 and 3%, with 4% above 400. By branch, counted from the lowest at each wavevector, the first 6 carry 26, 24, 27, 2, 3 and 7%, and the other 21 together 12%.", "These are the 8 modes with the largest shares of the heat on this mesh of 1,331 wavevectors, each with its number of equivalent wavevectors, its frequency, speed and lifetime, and their joint share: branch 3 at q = (1/11, 1/11, 1/11), ×8, 15 cm⁻¹, 2.4 km/s, 14 ps, 7.2%; branch 3 at q = (2/11, 0, 0), ×6, 17 cm⁻¹, 2.4 km/s, 13 ps, 4.8%; branch 1 at q = (1/11, 1/11, 1/11), ×8, 7 cm⁻¹, 1.1 km/s, 47 ps, 4.6%; branch 2 at q = (1/11, 1/11, 1/11), ×8, 7 cm⁻¹, 1.1 km/s, 47 ps, 4.6%; branch 3 at q = (3/11, 1/11, 1/11), ×24, 28 cm⁻¹, 2.2 km/s, 4.7 ps, 4.5%; branch 3 at q = (2/11, 2/11, 0), ×12, 24 cm⁻¹, 2.2 km/s, 6.7 ps, 3.5%; branch 1 at q = (3/11, 3/11, 1/11), ×24, 16 cm⁻¹, 0.96 km/s, 15 ps, 2.5%; branch 2 at q = (3/11, 1/11, 1/11), ×24, 13 cm⁻¹, 1.1 km/s, 11 ps, 2.4%. The modes nearest Γ also stand for the longer waves that the mesh misses, so their shares, and those of the lowest frequencies, depend on the mesh. The four-phonon rates are sampled at random, so the lifetime and share of a mode that is scattered mostly that way can be far off.", "It would be 41% higher without four-phonon scattering, the same with one isotope of each element, and the same by relaxation times, which treat every collision as resisting the flow. Tunnelling between modes gives 53% of it, or 0.38 W/(m K), which is left out of the shares of the heat above. Our own correction for the longest sound waves, which phono3py's mesh samples poorly, gives 6% of the conductivity. In grains of 100 nm, whose walls scatter every phonon, it is 0.67 W/(m K), or 94% as much. That includes 0.38 W/(m K) of tunnelling, which was calculated again with the walls' scattering added to the modes' widths. Of the heat in those grains, tunnelling aside, half is carried below 24 cm⁻¹ and nine tenths below 106, and the lowest three branches carry 73%. Tunnelling isn't calculated again for the mean values without four-phonon scattering and with one isotope of each element, but is held at 0.38 W/(m K).", "By the fitted force constants, the lowest optical mode at Γ is 46 cm⁻¹, with 100% of its kinetic energy on Tl; and the lowest mode of the waves that double the cell, at L, is 27 cm⁻¹, moving the atoms mostly across the wavevector, with 77% of its kinetic energy on Tl and 18% on F. Under 40 cm⁻¹ the fit can be off by tens of cm⁻¹, and can hide a weak instability. A mode can be low because its atoms are heavy, so these shares needn't show which atom is held most loosely.", "At 300 K its phonons are strongly damped. Heat then also shifts their frequencies, which is left out, and can change the value by a third or more.", "A separate calculation of its harmonic spectrum, by frozen waves, found no imaginary mode at its own wavevectors."]}, "run_times": {"this_property": ["Drawing of randomly displaced supercells: 1 s on 4 vCPUs (AMD EPYC).", "r²SCAN single point, 58 runs: from 7 s (27 atoms, 4 k-points) to 26 s (45 atoms, 2×2×2 k-mesh) on 4 vCPUs (AMD EPYC), summing to 15 min.", "r²SCAN single point, 2 runs (45 atoms, 12 k-points): 10 s each on 16 vCPUs (AMD EPYC).", "r²SCAN DFPT permittivity and Born charges with their ground state (9 atoms, 4×4×4 k-mesh, further k-points of its own for the field's response): 14 s on 4 vCPUs (AMD EPYC).", "phono3py and FourPhonon, phonon Boltzmann transport with three-phonon scattering and randomly sampled four-phonon processes, after a fit of force constants to given forces (9 atoms, 1,331 three-phonon q-points): 66 s on 16 vCPUs (Intel Xeon).", "Together these used 82 vCPU-minutes."]}}